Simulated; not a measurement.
{"formula": "Y2ScGa2", "space_group": "C2/m", "property": "relaxed structure and formation energy", "method": {"name": "r²SCAN", "program": "dft", "known_error": "On alloys and other crystals with few anions or none in our tests, it missed measured formation enthalpies by 0.05 eV per atom and volumes by 1.5% on average. Its competing phases and elements may have used any of our builds. Put on one zero, their energies agreed within 0.13 meV per atom in nine of ten, but about one magnetic run in fifty ended in another state."}, "notes": ["A learned potential took the relaxation's first steps, and DFT finished it. No distortion of lower symmetry was looked for, except any that an order of spins or orbitals brings, so the crystal may be unstable against one.", "The hull is built from a list of measured and predicted phases of these elements, in the same method. Most of those were relaxed by a learned potential and then loosely by DFT, which in a few left the potential's cell as it was.", "In our tests the cohesive energies of 22 transition metals missed by 0.4 eV per atom on average, and a compound carries its elements' errors in proportion.", "The states at the Fermi level are averaged over about 0.1 eV.", "A label such as Y1 counts that element's sites, in the structure's order.", "The formation energy is relative to hcp Y (ferromagnetic in r²SCAN, unlike the real metal; the moments lower that metal by about 40 meV per Y atom), hcp Sc (ferromagnetic in r²SCAN, unlike the real metal; the moments lower that metal by about 40 meV per Sc atom) and α-Ga."], "caution": "Some of these results are doubtful; see the notes after them.", "structure": {"cell": {"a": 11.952, "b": 4.29, "c": 10.755, "beta": 118.75}, "sites": [["Y", "4i", 0.0181, 0, 0.1847], ["Y", "4i", 0.1851, 0, 0.5999], ["Sc", "4i", 0.2834, 0, 0.1322], ["Ga", "4i", 0.3758, 0, 0.9341], ["Ga", "4i", 0.4809, 0, 0.6097]], "relaxed_in": "r²SCAN", "before_relaxation": {"source": "a calculated one from the Alexandria database", "space_group": "C2/m", "cell": {"a": 11.829, "b": 4.406, "c": 10.663, "beta": 119.39}, "sites": [["Y", "4i", 0.019, 0, 0.1853], ["Y", "4i", 0.1854, 0, 0.6009], ["Sc", "4i", 0.2875, 0, 0.1345], ["Ga", "4i", 0.372, 0, 0.9276], ["Ga", "4i", 0.47, 0, 0.6047]]}}, "values": {"formation_energy_eV_per_atom": -0.601, "energy_above_hull_meV_per_atom": 58, "cohesive_energy_eV_per_atom": 4.19, "band_gap_eV": 0.0, "states_at_fermi_level_per_eV_per_atom": 0.6, "unenhanced_sommerfeld_coefficient_mJ_per_K2_per_mol_of_atoms": 1.41, "density_g_per_cm3": 4.98, "volume_Å3_per_atom": 24.17, "magnetic_order": "ferromagnetic", "kind_of_order_is_decided_in_this_method": false, "net_moment_μB_per_formula_unit": 1.05, "dimensions_of_bonding": 3, "is_polar": false, "nearest_neighbours_Å": {"Ga–Ga": 2.6, "Sc–Ga": 2.73, "Y–Ga": 3.05}, "neighbours": {"Y1": "6 Ga (2 at 3.07, 2 at 3.08 and 2 at 3.22 Å), 4 Sc (2 at 3.36, 1 at 3.48 and 1 at 3.58 Å) and 4 Y (1 at 3.79, 2 at 3.83 and 1 at 3.92 Å)", "Y2": "6 Ga at 3.05 to 3.49 Å, 2 Sc at 3.46 Å and 6 Y at 3.83 to 3.92 Å", "Sc": "4 Ga (2 at 2.73, 1 at 2.83 and 1 at 2.85 Å), 2 Sc at 3.34 Å and 6 Y at 3.36 to 3.58 Å", "Ga1": "1 Ga at 2.60 Å, 3 Sc (2 at 2.73 and 1 at 2.83 Å) and 5 Y (2 at 3.07, 1 at 3.20 and 2 at 3.22 Å)", "Ga2": "1 Ga at 2.61 Å, 1 Sc at 2.85 Å and 7 Y at 3.05 to 3.49 Å"}, "lowest_mixture_of_other_formulas": [{"formula": "Y3Ga2", "space_group": "I4/mcm", "share_of_atoms": 0.4, "formation_energy_eV_per_atom": -0.653, "structure_is_from": "the Materials Project"}, {"formula": "Y2Sc3Ga4", "space_group": "P2_1/c", "share_of_atoms": 0.36, "formation_energy_eV_per_atom": -0.721, "structure_is_from": "Alexandria"}, {"formula": "YScGa", "space_group": "Pnma", "share_of_atoms": 0.24, "formation_energy_eV_per_atom": -0.575, "structure_is_by_analogy": true}], "energy_above_that_mixture_meV_per_atom": 58}, "notes_on_the_results": {"notes": ["Another structure of this formula, one from OQMD in space group P4/mbm, lies 47 meV per atom below the crystal. That structure has a formation energy of −0.649 eV per atom and 23.8 Å³ per atom, and is listed with 10 atoms in its primitive cell. On its own mesh of k-points, that structure's gap is zero in r²SCAN.", "The magnetic order is undecided, since a rougher run with opposed spins, which are slight within the atomic spheres, ended near or below parallel spins and wasn't followed up. DFT often gives a metal weak moments that the real one lacks, so this one's may not be real."]}, "run_times": {"relaxation_and_ground_state": ["The learned potential PET-MAD, first guess at the structure, which DFT may not use (10 atoms): 14 s on 4 vCPUs (AMD EPYC).", "r²SCAN single point, 2 runs (10 atoms): 15 s (200 k-points, light settings) and 17 s (50 k-points, spin-polarised) on 4 vCPUs (AMD EPYC).", "r²SCAN single point, 16 runs (spin-polarised): from 12 s (10 atoms, 200 k-points, light settings) to 88 s (20 atoms, 120 k-points, light settings) on 16 vCPUs (AMD EPYC), summing to 9.1 min.", "r²SCAN relaxation, 4 runs (spin-polarised): from 45 s (10 atoms, 160 k-points, 7 steps) to 1.9 min (40 atoms, 135 k-points, 2 steps) on 16 vCPUs (AMD EPYC), summing to 5.4 min.", "r²SCAN single point with band energies (10 atoms, 540 k-points, bands at 276 k-points, spin-polarised): 62 s on 16 vCPUs (AMD EPYC).", "Together these used 4.2 vCPU-hours."]}}